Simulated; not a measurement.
{"formula": "Ti2Br3Cl3", "space_group": "Pm", "property": "Bader charges", "method": {"name": "r²SCAN+U+rVV10 (U = 1.4 eV on Ti), with Bader's analysis of the density", "program": "our DFT code", "known_error": "In our tests on over 100 crystals, our DFT code's and VASP's mean charges of an element differed by 0.01 e in the median, and by about 0.3 e at most, in perchlorates, where our DFT code's match a calculation with all the electrons."}, "notes": ["A Bader charge is not an oxidation state: in a salt it's usually smaller, and in an alloy it also counts how the atoms share the space.", "Our own script averages the atoms' charges, and gives any maximum of the density on a bond between two like atoms of a non-metal or metalloid to those atoms.", "The remaining notes are on the crystal's structure and ground state.", "In our tests on five chlorides and bromides, the gap in r²SCAN with a U was up to 1.5 eV too narrow.", "r²SCAN+U+rVV10 can choose the wrong magnetic order, or give one to a crystal that really has none.", "A U can give moments to a compound with one d electron that really has none, as it does the metal SrVO₃, and VO₂, whose ions really pair."], "values": {"mean_charges_e": {"Ti": 1.83, "Br": -0.57, "Cl": -0.65}, "mean_basin_volumes_Å3": {"Ti": 9.5, "Br": 34.9, "Cl": 30.2}}, "structure": {"cell": {"a": 6.317, "b": 6.028, "c": 6.444, "beta": 118.72}, "sites": [["Ti", "2c", 0, 0.2516, 0], ["Br", "1a", 0.0134, 0, 0.6836], ["Br", "1a", 0.3256, 0, 0.3173], ["Br", "1b", 0.6725, 0.5, 0.6811], ["Cl", "1a", 0.7027, 0, 0.0064], ["Cl", "1b", 0.3009, 0.5, -0.0026], ["Cl", "1b", 0.9877, 0.5, 0.2925]], "relaxed_in": "r²SCAN+U+rVV10 (U = 1.4 eV on Ti)", "starting_structure": "a calculated one from the Open Quantum Materials Database"}, "ground_state": {"method": "r²SCAN+U+rVV10", "program": "our DFT code", "energy_above_hull_meV_per_atom": 28, "magnetic_order": "antiferromagnetic"}, "run_times": {"this_property": ["Our DFT code, r²SCAN+U+rVV10 single point with Bader charges (16 atoms, 120 k-points, spin-polarised): 78 s on 16 vCPUs (Intel Xeon)."]}}